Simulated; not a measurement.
{"formula": "CsErZnSe3", "space_group": "Cmcm", "property": "point defect", "of": {"defect": "Zn on Er's site"}, "method": {"name": "HSE06 supercell at one k-point, with the atoms held where r²SCAN+rVV10 left them after a search in PBEsol, and corrected for its size", "program": "VASP 6.6.1, with our DFT code for the band gap and the permittivities, and pydefect 0.10.1 for the correction", "known_error": "This sort of defect wasn't checked systematically, but donors' levels deeper than 0.1 eV were 0.3 eV from measured ones on average, and anion vacancies' 0.5 eV; it binds localised holes less deeply than our study in r²SCAN, by up to 2 eV in the widest gaps."}, "notes": ["Charges from +1 to −1 were calculated, in a supercell of 48 atoms whose images lie 10.0 Å apart. There, at one mean-value k-point, away from Γ, VASP relaxed ten defect structures with PBEsol, and then, with r²SCAN+rVV10, the best at each charge that the defect held. A relaxation stops, often at its first step in the second functional, once it is predicted to gain under 4 meV more in the first or 8 meV in the second, and that gain is counted. One that runs out of steps may have up to 50 meV left. The size correction (after Kumagai and Oba) uses a static permittivity of 6.7 to 12.3 by axis.", "This Zn has no valence electron left to give once the defect's charge is −1, so at +1 the further holes are on the host's atoms. Only the nearest neighbours are listed, so longer bonds may be left out.", "The remaining notes are on the crystal's structure and ground state.", "Er is calculated as trivalent, with its 4f electrons held in the core, so their moment and levels are left out. Its PAW file is pslibrary's, regenerated with an added f projector that was set by agreement with VASP.", "The gap in r²SCAN+rVV10 is usually too narrow, but the 4f levels that are left out, above all Pr's and Tb's, can really lie inside a wide gap, and make the real one narrower still."], "caution": "Some of these results are doubtful; see the notes after them.", "values": {"host_band_gap_eV": 3.05, "stable_charges": null, "transition_levels": [{"charges": "+1/-1", "above_valence_band_eV": null, "below_conduction_band_eV": null}]}, "structure": {"cell": {"a": 4.092, "b": 15.799, "c": 10.8}, "sites": [["Cs", "4c", 0, 0.2587, 0.25], ["Er", "4a", 0, 0, 0], ["Zn", "4c", 0, 0.5407, 0.25], ["Se", "4c", 0, 0.946, 0.25], ["Se", "8f", 0, 0.3817, 0.5564]], "relaxed_in": "r²SCAN+rVV10", "starting_structure": "a measured one from the Crystallography Open Database"}, "ground_state": {"method": "r²SCAN+rVV10", "program": "our DFT code", "energy_above_hull_meV_per_atom": 0, "magnetic_order_without_4f_moments": "none"}, "notes_on_the_results": {"notes": ["VASP then ran HSE06 on four of the defect's structures and on the perfect cell, with the atoms held. Those are the states that were stable in r²SCAN or might become so, and the hybrid hasn't tested any other charge. The valence-band top is the perfect cell's highest level, moved by r²SCAN's step from its k-point to the true top, and the gap of 3.0 eV is HSE06's by our DFT code. The 4f electrons of Er are held in the core, so any band edge, level or trapping that they would bring is left out.", "As the Fermi level rises through the gap, the defect's charge seems to go from +1 to −1. (+1/−1) isn't settled: at a charge of 0, the study in r²SCAN, with self-interaction taken out, traps its hole, and the hybrid binds it less than that study does, and by under 0.6 eV if at all, on a structure from that study. Whatever that state's energy, the charges +1 and −1 cross 0.62 eV above the valence-band top and 2.43 eV below the conduction-band bottom, so the acceptor level is at least that deep. The charge of +1 may not be stable at all, since the state at a charge of 0 may lie lower.", "Counting from the valence-band top, the study from r²SCAN+rVV10's energies, in the same gap, has (+1/0) unsettled at 0.10 eV; (0/−1) at 0.84 eV. That study's energy at a charge of 0 isn't plain r²SCAN's, whose self-interaction tends to spread a carrier. The trapped hole's energy is taken from its orbital, as calculated in the same structure without that carrier.", "At a charge of −1, it has 6 Se at 2.59 to 3.11 Å and 4 Zn at 3.27 to 3.55 Å, where Er had 6 Se at 2.84 Å and 4 Zn at 3.45 Å. At a charge of +1, it has 6 Se at 2.42 to 2.90 Å and 2 Zn at 3.14 Å, where Er had 6 Se at 2.84 Å and 4 Zn at 3.45 Å (of which 2 Zn are now 3.84 Å away), and lies 0.7 Å off the site, and 2 Se atoms have moved 0.8 Å towards the defect's site, and two Se have formed a bond of 2.42 Å.", "With self-interaction taken out, the study in r²SCAN traps a hole 0.84 eV from the valence-band top, at a charge of 0. Methods can differ by half an eV or more on such a carrier, even on one structure.", "These further numbers aren't settled. A state at a charge of 0 isn't counted, since a carrier is bound less than in r²SCAN with its self-interaction taken out. If it is counted, then by HSE06's own states, at +1, 0 and −1, the metastable (0/−1) lies 0.55 eV above the valence-band top.", "HSE06 often makes so wide a gap too narrow, by a few tenths of an eV or, in the widest, by over 2 eV, so levels may lie further from one edge or both than is given, and one just inside the true gap may be missed."]}, "run_times": {"this_property": ["Our DFT code, r²SCAN single point, 2 runs (12 atoms): 16 s (48 k-points) and 25 s (120 k-points) on 4 vCPUs (Intel Xeon).", "Our DFT code, r²SCAN single point with band energies (12 atoms, 48 k-points, bands at 49 k-points): 9 s on 16 vCPUs (AMD EPYC).", "Our DFT code, r²SCAN single point with band energies (12 atoms, 48 k-points, bands at 8 k-points): 17 s on 4 vCPUs (Intel Xeon).", "Our DFT code, HSE06 single point with band energies (12 atoms, 48 k-points, bands at 1 k-point): 5.4 min on 16 vCPUs (Intel Xeon).", "Our DFT code, r²SCAN single point with band energies (12 atoms, 81 k-points, bands at 4 k-points): 59 s on 4 vCPUs (Intel Xeon).", "Our DFT code, r²SCAN DFPT Γ-point phonons, permittivity and Born charges with their ground state (12 atoms, 81 k-points, 768-point k-mesh for the field's response in a reduced basis): 32 min on 16 vCPUs (Intel Xeon).", "pydefect, finite-size charge corrections, 24 runs: 2 to 4 s each on 4 vCPUs (AMD EPYC), summing to 57 s.", "Its runs, timed or not, include those on the perfect crystal, and the semilocal search for the defect's structures."]}}